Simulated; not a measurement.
{"formula": "Cu3Mn(SeO3)4", "space_group": "P-1", "property": "magnetic ground state among collinear orders", "method": {"name": "r²SCAN+U (U = 3 eV on Cu and 1.7 eV on Mn)", "program": "dft", "known_error": "On oxides and halides with a U in our tests, it told rightly whether a magnet has a net moment or is an antiferromagnet in 158 of 184, missed measured ordered moments by 0.3 μB on average, and gave an order to 10 of 11 that really have none. Its competing phases and elements may have used any of our builds. Put on one zero, their energies agreed within 0.13 meV per atom in nine of ten, but about one magnetic run in fifty ended in another state."}, "notes": ["The moments are spins alone, and a site's is that within a sphere whose radius is about 0.4 of its atom's shortest bond.", "A label such as Cu1 counts that element's sites, in the structure's order.", "In our tests on ten oxides and oxychlorides of divalent Cu, the gap in r²SCAN with a U missed measured ones by 0.4 eV on average, and was from 1.0 too narrow to 0.4 too wide.", "Where Cu is beyond divalent, the gap and the moments can be false: r²SCAN with a U gave both to LaCuO₃, whose films are paramagnetic metals (Wang et al., arXiv:2504.07369, 2025)."], "caution": "Some of these results are doubtful; see the notes after them.", "structure": {"cell": {"a": 5.265, "b": 6.032, "c": 7.455, "alpha": 90.17, "beta": 91.31, "gamma": 91.31}, "sites": [["Cu", "1a", 0, 0, 0], ["Cu", "1b", 0, 0, 0.5], ["Cu", "1e", 0.5, 0.5, 0], ["Mn", "1h", 0.5, 0.5, 0.5], ["Se", "2i", 0.0059, 0.4578, 0.2432], ["Se", "2i", 0.4979, 0.0365, 0.7541], ["O", "2i", 0.1007, 0.2954, 0.0697], ["O", "2i", 0.1085, 0.3028, 0.4244], ["O", "2i", 0.167, 0.0692, 0.7464], ["O", "2i", 0.3212, 0.5723, 0.7584], ["O", "2i", 0.3937, 0.8088, 0.4198], ["O", "2i", 0.4055, 0.796, 0.0707]], "relaxed_in": "r²SCAN+U (U = 3 eV on Cu and 1.7 eV on Mn)", "starting_structure": "a calculated one from the Materials Project"}, "values": {"magnetic_order": "ferrimagnetic", "kind_of_order_is_decided_in_this_method": true, "net_moment_μB_per_formula_unit": 2.0, "magnetisation_T": 0.098, "site_moments_μB": {"Cu1": -0.69, "Cu2": -0.71, "Cu3": -0.7, "Mn": 4.11, "O1": -0.05, "O2": -0.04, "O3": -0.11, "O4": -0.04, "O6": -0.06}, "list_of_orders": [{"order": "the ground state's order (spins opposed in none of the Cu1–Cu2 pairs at 3.73 Å, all of the Cu3–Mn pairs at 3.73 Å, none of the Cu1–Cu3 pairs at 3.96 Å, none at 4.05 Å and none of the Cu1–Cu1 pairs at 5.27 Å)", "energy_meV_per_magnetic_atom": -9.8}, {"order": "spins opposed in none of the Cu1–Cu2 pairs at 3.73 Å, all of the Cu3–Mn pairs at 3.73 Å, none of the Cu1–Cu3 pairs at 3.96 Å, all at 4.05 Å and all of the Cu1–Cu1 pairs at 5.27 Å", "energy_meV_per_magnetic_atom": -7.3}, {"order": "spins opposed in none of the Cu1–Cu2 pairs at 3.73 Å, all of the Cu3–Mn pairs at 3.73 Å, half of the Cu1–Cu3 pairs at 3.96 Å, half at 4.05 Å and none of the Cu1–Cu1 pairs at 5.27 Å", "energy_meV_per_magnetic_atom": -6.0}, {"order": "parallel spins", "energy_meV_per_magnetic_atom": 0}]}, "ground_state": {"method": "r²SCAN+U", "program": "dft", "energy_above_hull_meV_per_atom": 26}, "notes_on_the_results": {"notes": ["By their coarse meshes of k-points, the list's energies can be several meV off.", "Spins are opposed in all of the Cu3–Mn pairs at 3.73 Å and in none of the Cu1–Cu3 pairs at 3.96 Å.", "This is the lowest state found from 16 collinear starts. The list's distances and energies, per Cu or Mn atom, are from rougher runs with fewer k-points, on the structure relaxed from parallel spins. With the two compared states relaxed and with the full k-points, this state lies 10.4 meV per Cu or Mn atom below parallel spins. The list leaves out further states, from −5.7 up.", "The electrons with a U may settle in several states, and this is the lowest that a search found in this cell."]}}